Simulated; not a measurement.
{"formula": "ThCo2Sn2", "space_group": "P4/nmm", "property": "surface energy and work function", "of": {"face": "(0 0 1)", "terminations": ["Co, with 2 Sn at 1.34 Å beneath it as cut", "Th, with Sn at 1.14 Å beneath it as cut"]}, "method": {"name": "r²SCAN on a slab", "program": "dft", "known_error": "In our r²SCAN tests on four faces of Fe and Ni, work functions were 0.25 to 1.0 eV too low, and Fe's mean surface energy matched measurement; other magnets' are untested."}, "notes": ["The slab was started in the crystal's magnetic order, and no other was tried at the face.", "The surface stress is rough: in our test on one face of a metal, it went from 0.8 to 1.9 N/m with the mesh and the thickness.", "The moments are sizes, for each element's outermost atoms, however deep those lie. Each is within a sphere whose radius is about 0.4 of its atom's shortest bond, so a change in that bond at the face changes the value by that alone.", "The cut breaks 20.5 Th–Co (3.29 to 3.50 Å), 20.5 Th–Sn (3.45 to 3.50 Å) and 5.1 Co–Sn (2.48 Å) bonds per nm², for the two new faces together.", "The slab's two sides differ, so its energy and stress are their means, and any pair of numbers is in the order of the terminations.", "The slab is bare and stoichiometric. A learned potential (PET-OMat) chose its cut and starting positions, from which r²SCAN relaxed it, with its middle held. A reconstruction may have been missed, and no other thickness was tried.", "The values leave out spin–orbit coupling.", "The remaining notes are on the crystal's structure and ground state.", "r²SCAN puts the magnetic metals Cr, Fe and Co too low in energy beside many of their compounds, so one that has been made can seem unstable, most of all where that element is among its competing phases.", "r²SCAN can give a metal moments that are too large, or that the real one lacks, and can choose the wrong order."], "caution": "The crystal's structure or ground state is in some doubt; see the notes after the results.", "values": {"mean_surface_energy_J_per_m2": 1.32, "work_function_eV": [3.66, 2.5], "mean_tensile_surface_stress_averaged_over_directions_N_per_m": -1.0, "outer_atoms_move_out_from_slab_middle_A": [{"Co": 0.04}, {"Th": -0.45}], "moment_within_spheres_of_topmost_atoms_μB": [{"Co": 1.82}, {"Co": 1.3}], "their_moment_within_spheres_in_the_crystal_μB": [{"Co": 1.17}, {"Co": 1.35}]}, "structure": {"origin_choice": 2, "cell": {"a": 4.42, "c": 10.199}, "sites": [["Th", "2c", 0.25, 0.25, 0.237], ["Co", "2a", 0.75, 0.25, 0], ["Co", "2c", 0.25, 0.25, 0.6311], ["Sn", "2b", 0.75, 0.25, 0.5], ["Sn", "2c", 0.25, 0.25, 0.8744]], "relaxed_in": "r²SCAN", "starting_structure": "a calculated one from the Materials Project", "slab": {"atoms": 40, "thickness_A": 20.4, "surface_cell": {"a": 6.24, "b": 6.26, "gamma": 90.0}}}, "ground_state": {"method": "r²SCAN", "program": "dft", "energy_above_hull_meV_per_atom": 89, "magnetic_order": "antiferromagnetic"}, "notes_on_the_results": {"notes": ["Another cut of this face gives 1.2 J/m².", "The remaining notes are on the crystal's structure and ground state.", "Learned potentials relaxed some other structures of this formula and put them higher, and DFT didn't calculate them, so one may still be lower.", "In its magnetic order, a distortion strains the crystal by up to 0.6% and shifts atoms by up to 0.05 Å, which is averaged out in the structure that is given."]}, "run_times": {"this_property": ["The learned potential PET-OMat, first guess at the structure, which DFT may not use (20 atoms): 12 s on 4 vCPUs (Intel Xeon).", "The learned potential PET-OMat, screening and relaxations of candidate slabs, 3 runs (at most 96 atoms): from 55 s (1 face) to 7.4 min (8 faces) on 16 vCPUs, summing to 9.4 min.", "r²SCAN relaxation in a fixed cell (60 atoms, 20 k-points, spin-polarised, cell with vacuum, 8 steps): 19 s on one H100 GPU.", "r²SCAN relaxation in a fixed cell, 4 runs (spin-polarised, cell with vacuum): from 4.0 min (40 atoms, 36 k-points, 6 steps) to 8.9 min (60 atoms, 20 k-points, 9 steps) on 16 vCPUs, summing to 22 min.", "r²SCAN single point, 4 runs (spin-polarised): from 7 s (20 atoms, 567 k-points) to 29 s (60 atoms, 42 k-points, cell with vacuum) on one H100 GPU, summing to 57 s.", "r²SCAN single point, 4 runs (spin-polarised): from 3.9 min (40 atoms, 81 k-points, cell with vacuum) to 8.4 min (60 atoms, 35 k-points, cell with vacuum) on 16 vCPUs, summing to 27 min.", "Together these used 16 vCPU-hours and 76 s of an H100.", "These runs were for 5 cuts of its faces together."]}}